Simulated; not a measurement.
{"property": "core-level binding energies and their shifts (XPS)", "surface": "amorphous Ta₂O₅ with 4.7 OH per nm²", "species": "What this step leaves on the surface.", "step": "Co-reactant's ligand exchange, on amorphous Ta₂O₅ with 4.7 OH per nm²: first Ta(NMe₂)₅ binds at O–H and loses NMe₂ as HNMe₂; and in this step H₂O replaces the grafted group's NMe₂ with OH, releasing HNMe₂", "equation": "O–Ta(NMe₂)₄* + H₂O → O–Ta(NMe₂)₃(OH)* + HNMe₂", "notation": "A star marks what is bound to the surface. The atoms before a grafted atom count the surface's hydrogens that its ligands have taken, and it may be bonded to more. NMe₂ is dimethylamido.", "molecules": ["Ta(NMe₂)₅, pentakis(dimethylamido)tantalum (PDMAT)", "H₂O, water", "HNMe₂, dimethylamine"], "structure_from": "r²SCAN+rVV10 in our DFT code relaxed it, after a search with a learned potential. Nothing here shows that the step occurs, and the product may have lower forms.", "series": ["Core levels after a step on several surfaces: first Ta(NMe₂)₅ binds at X–H and loses NMe₂ as HNMe₂; and in this step H₂O replaces the grafted group's NMe₂ with OH, releasing HNMe₂, changing the surface", "Core levels after a step on amorphous Ta₂O₅ with 4.7 OH per nm²: first TaL₅ binds at O–H and loses L as HL; and in this step H₂O replaces the grafted group's L with OH, releasing HL, changing the ligand L"], "slab": "The slab was cut from a glass that the learned potential PET-MAD-S 1.6 quenched from the melt, and that r²SCAN+rVV10 relaxed to zero stress. Its lower part is held, and carries three split water molecules. That potential placed the water, and annealed the slab, and r²SCAN+rVV10 then chose among several forms. Here its cell has 67 O, 25 Ta, 30 H, 6 C and 3 N in all, on 1.27 nm², which makes 0.79 of the added species per nm². This is one patch of 1.3 nm² of one glass, whose sites differ from each other and from other patches'. The clean face is metastable, as a rearranged form of a slab of 102 atoms lies about 1.0 eV lower in r²SCAN+rVV10.", "definition": "A binding energy is the energy that takes one electron out of that atom's core shell, with the other electrons relaxed and the nuclei held, as in the main line of an X-ray photoelectron spectrum (XPS). It counts from the clean face's vacuum level, with the substrate's own lines held where they are on the clean face, as spectra are aligned in practice. A measured spectrum counts from the sample's Fermi level, and so lies several eV lower, so it's the distances between the lines here, the substrate's included, that compare with one. A shift is this line less the other, so that a positive one is a higher binding energy. Its initial-state part is the change in the depth of the shell's Kohn–Sham level without a hole, and its final-state part is the rest, which is negative where the hole is better screened. Satellites, multiplets and vibrations are left out.", "method": "Plane-wave PAW DFT in VASP 6.6.1, in r²SCAN, HSE06 and PBEsol, all on that one structure, with a cutoff of 450 eV, real-space projectors, Gaussian smearing of 0.05 eV, the Γ point, and the Coulomb kernel cut off across the vacuum. The PAW files are O, Ta_pv, H, C and N_GW. Each energy is the difference of two self-consistent total energies, with and without the hole (ΔSCF). The hole is spherical and has no spin, and the rest of the core is frozen. The runs have no spin. The electron leaves the slab. Our own classical correction turns the thin slab, with a hole in every cell, into a thick solid with one hole. It treats the hole as a charge in a layered dielectric (after Komsa and Pasquarello, Phys. Rev. Lett. 110, 095505, 2013), whose permittivity is the slab's own answer to a field in r²SCAN. With a hole the bands' fillings are held, with few or no empty bands, so VASP's warnings of too few bands and of their order are expected. The energy is minimised until a step gains under 3 meV, or for at most 16 steps (twice, if those still gain over 30), in PBEsol from the ground state's orbitals, and then in each other functional from the last one's. That aims at the state which grows out of the ground state, though where the hole pulls an empty level down, electrons can drift into it. Charges are Bader's, from critic2, and count the hole's own. They're only a rough guide to a shift, since a hole makes its atom's basin swell, and the border between two atoms of one element moves easily. So a species' gain of Bader electrons overstates what the hole draws from the slab, most of all where its atom is bonded to the surface. A bond here is a distance within about 0.4 Å of the sum of two covalent radii.", "scale": "The calculation gives only differences, so each functional is made to match one measured line of each element, which no shift depends on: Ta 4f7/2 at 21.6 eV from the Fermi level in tantalum (as given by the X-Ray Data Booklet), with HSE06 made to match r²SCAN on TaCl5 gas instead; O 1s at 539.9 eV in H2O gas (as given by Ozaki et al., 2016); N 1s at 405.52 eV in NH3 gas (as given by Jana and Herbert, 2023); C 1s at 290.84 eV in CH4 gas (as given by Wang and Chong, 2025). ", "known_errors": "Our lab check was on OH, water and small molecules on oxides, half of them on TiO₂. r²SCAN missed 14 measured shifts between two lines of one element in one sample by 0.30 eV on average, or 11% of their mean size (HSE06 by 0.31 eV and PBEsol by 0.29 eV), and by 1.1 at most, and had the right sign in 14 of the 14 of 0.2 eV or more. It missed 4 distances between lines of unlike elements by 0.34 eV on average, or 0.16% (HSE06 by 0.26 eV and PBEsol by 0.53 eV), and by 0.5 at most. That met our own marks. It had no case like this one, with such a species on this sort of substrate, so these values' errors may be larger. A transition metal's own line in a compound is less sure: r²SCAN missed 6 measured shifts of Ti, Cr, Fe and Co between gases by 0.45 eV on average, or 18% (HSE06 by 0.30 eV). The scale of Ta is set in a metallic crystal, and carries over to other materials less well. On such scales r²SCAN's binding energies of gases were off from measurements by -0.1 to +0.1 eV for Sn, -1.2 to -0.3 eV for Ti, -1.1 to -0.3 eV for Cr, +0.3 to +0.4 eV for Fe and +0.2 to +0.9 eV for Co (at most 0.3%), and no other element was tested. A distance between such a line and another element's has that error too, and shifts between like compounds should be surer. On the molecules by which we chose the PAW files, r²SCAN's shifts differed on average from those of all-electron PySCF, whose whole core relaxes, by 0.19 eV for Ta (6%; 3 molecules; 0.07 eV in the final-state part alone), 0.03 eV for O (2%; 8 molecules; 0.05 eV in the final-state part alone), 0.04 eV for N (1%; 8 molecules; 0.02 eV in the final-state part alone) and 0.05 eV for C (1%; 10 molecules; 0.03 eV in the final-state part alone). In tests on a few insulators and semiconductors, a line moved by 0.03 eV on average and 0.16 at most with the holes twice as far apart, at the same coverage (21 holes, in PBEsol); by 0.03 eV on average and 0.10 at most with a thicker slab (9 holes, in PBEsol); by 0.01 eV on average and 0.08 at most with a finer k-mesh (15 holes, in PBEsol); by 0.03 eV on average and 0.13 at most with a cutoff of 600 eV and exact projectors (9 holes, in r²SCAN). Between our thin slabs of one compound, the distance of the substrate's own lines from each other varies by up to about 0.4 eV (0.7 in SrTiO₃). No shift of a surface species from a free molecule was checked against measurements, and such a one also has the error of the face's vacuum level. The lines are for this coverage, and include the field of the species in the other cells. In three PBEsol tests outside metals, a quarter of the coverage moved a line by 0.14 to 0.37 eV, or 14 to 27% of the species' change to the vacuum level. A line also depends on its structure: bonds 0.02 Å shorter moved one molecule's Hf 4f by 0.22 eV.", "substrate": {"about": "Its own lines are of a hole on one atom near the clean slab's middle, which is only 6 Å under its outermost atoms, moved by their initial-state shifts to the mean of that element's atoms there.", "binding_energy_eV": {"Ta 4f7/2": {"r²SCAN": 31.09, "HSE06": 31.19, "PBEsol": 30.48}, "O 1s": {"r²SCAN": 535.23, "HSE06": 535.32, "PBEsol": 535.34}}, "standard_deviation_of_those_atoms'_levels_in_r²SCAN_eV": {"Ta": 0.24, "O": 0.39}, "electronic_permittivity_in_the_slab's_middle_in_r²SCAN": 4.7, "change_of_the_vacuum_level_from_the_clean_face's_in_r²SCAN_eV": -0.37}, "lines": [{"line": "Ta 4f7/2", "atom": "Ta1", "which_is": "Ta in C6H19N3OTa, bonded to 3 N and O, and to 2 O of the surface", "atoms_like_it_with_itself": 1, "bond_lengths_ang": {"N": [1.99, 1.99, 2.0], "O": [2.08], "surface O": [2.07, 2.27]}, "height_over_the_clean_face's_outermost_heavy_atom_ang": 0.1, "binding_energy_eV": {"r²SCAN": 29.82, "HSE06": 29.82, "PBEsol": 29.26}, "shifts": [{"from": "the substrate's own line", "eV": {"r²SCAN": -1.26, "HSE06": -1.37, "PBEsol": -1.22}, "initial-state_part_in_r²SCAN_eV": -1.16, "final-state_part_in_r²SCAN_eV": -0.1}, {"from": "free Ta(NMe2)5's Ta bonded to 5 N", "eV": {"r²SCAN": 0.45, "HSE06": 0.48, "PBEsol": 0.37}, "initial-state_part_in_r²SCAN_eV": 1.19, "final-state_part_in_r²SCAN_eV": -0.74}], "in_r²SCAN": {"bader_charge_without_and_with_the_hole_e": [2.69, 2.44], "species'_gain_of_bader_electrons_with_the_hole": 0.24, "correction_for_the_hole's_images_already_included_eV": 2.85}}, {"line": "O 1s", "atom": "O2", "which_is": "O in C6H19N3OTa, bonded to H and Ta", "atoms_like_it_with_itself": 1, "bond_lengths_ang": {"H": [0.97], "Ta": [2.08]}, "hydrogen_bonds": ["accepted from O, 1.39 Å from the H", "donated to O, 2.24 Å from the H"], "height_over_the_clean_face's_outermost_heavy_atom_ang": -0.4, "binding_energy_eV": {"r²SCAN": 535.98, "HSE06": 535.99, "PBEsol": 535.97}, "shifts": [{"from": "the substrate's own line", "eV": {"r²SCAN": 0.75, "HSE06": 0.68, "PBEsol": 0.62}, "initial-state_part_in_r²SCAN_eV": -0.25, "final-state_part_in_r²SCAN_eV": 1.0}, {"from": "free H2O's O bonded to 2 H", "eV": {"r²SCAN": -3.92, "HSE06": -3.91, "PBEsol": -3.93}, "initial-state_part_in_r²SCAN_eV": -0.48, "final-state_part_in_r²SCAN_eV": -3.44}], "in_r²SCAN": {"bader_charge_without_and_with_the_hole_e": [-1.27, -0.79], "species'_gain_of_bader_electrons_with_the_hole": 0.17, "correction_for_the_hole's_images_already_included_eV": 2.71}}, {"line": "N 1s", "atom": "N3", "which_is": "N in C6H19N3OTa, bonded to 2 C and Ta", "atoms_like_it_with_itself": 3, "bond_lengths_ang": {"C": [1.45, 1.45], "Ta": [1.99]}, "height_over_the_clean_face's_outermost_heavy_atom_ang": 2.0, "binding_energy_eV": {"r²SCAN": 402.87, "HSE06": 402.96, "PBEsol": 403.01}, "shifts": [{"from": "free Ta(NMe2)5's N bonded to 2 C and Ta (the mean of 5 such atoms, at 402.88 eV in r²SCAN, which lie from 402.74 to 403.32)", "eV": {"r²SCAN": -0.01, "HSE06": 0.02, "PBEsol": -0.04}, "initial-state_part_in_r²SCAN_eV": 0.81, "final-state_part_in_r²SCAN_eV": -0.82}], "in_r²SCAN": {"bader_charge_without_and_with_the_hole_e": [-1.27, -1.2], "species'_gain_of_bader_electrons_with_the_hole": 0.15, "range_of_the_like_atoms'_initial-state_shifts_from_this_one_eV": [-0.03, 0.12], "correction_for_the_hole's_images_already_included_eV": 2.98}}, {"line": "C 1s", "atom": "C4", "which_is": "C in C6H19N3OTa, bonded to 3 H and N", "atoms_like_it_with_itself": 6, "bond_lengths_ang": {"H": [1.09, 1.1, 1.1], "N": [1.46]}, "height_over_the_clean_face's_outermost_heavy_atom_ang": 1.3, "binding_energy_eV": {"r²SCAN": 290.28, "HSE06": 290.33, "PBEsol": 290.23}, "shifts": [{"from": "free Ta(NMe2)5's C bonded to 3 H and N", "eV": {"r²SCAN": -0.39, "HSE06": -0.36, "PBEsol": -0.42}, "initial-state_part_in_r²SCAN_eV": 0.4, "final-state_part_in_r²SCAN_eV": -0.79}], "in_r²SCAN": {"bader_charge_without_and_with_the_hole_e": [0.31, -0.78], "species'_gain_of_bader_electrons_with_the_hole": 0.11, "range_of_the_like_atoms'_initial-state_shifts_from_this_one_eV": [-0.27, 0.25], "correction_for_the_hole's_images_already_included_eV": 2.93}}, {"line": "O 1s", "atom": "O5", "which_is": "surface O bonded to H and Ta, and to Ta of the species", "atoms_like_it_with_itself": 1, "bond_lengths_ang": {"H": [0.96], "Ta": [2.08], "species Ta": [2.27]}, "height_over_the_clean_face's_outermost_heavy_atom_ang": 0.0, "binding_energy_eV": {"r²SCAN": 536.87, "HSE06": 536.93, "PBEsol": 536.83}, "shifts": [{"from": "the substrate's own line", "eV": {"r²SCAN": 1.64, "HSE06": 1.62, "PBEsol": 1.49}, "initial-state_part_in_r²SCAN_eV": 0.54, "final-state_part_in_r²SCAN_eV": 1.1}], "in_r²SCAN": {"bader_charge_without_and_with_the_hole_e": [-1.26, null], "correction_for_the_hole's_images_already_included_eV": 2.72}}, {"line": "O 1s", "atom": "O6", "which_is": "surface O bonded to 2 Ta, and to Ta of the species", "atoms_like_it_with_itself": 1, "bond_lengths_ang": {"Ta": [1.99, 2.14], "species Ta": [2.07]}, "height_over_the_clean_face's_outermost_heavy_atom_ang": -1.9, "binding_energy_eV": {"r²SCAN": 535.21, "HSE06": 535.3, "PBEsol": 535.29}, "shifts": [{"from": "the substrate's own line", "eV": {"r²SCAN": -0.02, "HSE06": -0.02, "PBEsol": -0.05}, "initial-state_part_in_r²SCAN_eV": -0.06, "final-state_part_in_r²SCAN_eV": 0.04}], "in_r²SCAN": {"bader_charge_without_and_with_the_hole_e": [-1.26, -0.78], "correction_for_the_hole's_images_already_included_eV": 2.57}}], "agreement_of_the_functionals": {"shifts_whose_sign_they_agree_on": 6, "shifts_whose_sign_they_disagree_on": 0, "other_shifts_within_0.1_eV_of_zero_in_one_or_more": 2, "their_mean_span": "0.09 eV, or 8% of the shifts' mean size"}, "clean_face's_top_atoms'_binding_energies_in_r²SCAN_eV": ["O bonded to H and Ta, 1.2 Å deep: 535.55", "O bonded to H and Ta, 0.3 Å deep: 537.35", "Ta bonded to 5 O, 3.6 Å deep: 30.95", "O bonded to H and 2 Ta, 1.8 Å deep: 536.95", "O bonded to 2 Ta, 3.0 Å deep: 535.31", "Ta bonded to 6 O, 2.8 Å deep: 30.89", "O bonded to 3 Ta, 2.8 Å deep: 535.59"], "structure": {"about": "In Å, with z along the outward normal. The atoms with lines are numbered, and the rest of the species and the slab's nearest atoms follow.", "cell_ang": [[11.128, 0.0, 0.0], [-0.443, 11.412, 0.0], [0.0, 0.0, 26.0]], "atoms": ["Ta1 0.00 0.00 0.00", "O2 -1.28 -1.56 -0.50", "N3 -0.39 0.05 1.95", "C4 1.90 2.06 1.19", "O5 -1.98 1.10 -0.12", "O6 -0.37 0.51 -1.98", "C -1.09 1.12 2.65", "C 0.00 -0.99 2.89", "H -1.29 1.95 1.98", "H -0.49 1.48 3.49", "H -2.05 0.76 3.06", "H 0.67 -0.59 3.66", "H 0.51 -1.80 2.38", "H -0.88 -1.40 3.40", "C 1.29 -2.80 0.10", "N 1.45 -1.36 -0.06", "C 2.86 -1.09 -0.34", "H 0.26 -3.05 0.36", "H 1.95 -3.16 0.90", "H 1.58 -3.32 -0.82", "H 3.18 -1.62 -1.25", "H 3.04 -0.03 -0.49", "H 3.50 -1.44 0.48", "N 1.24 1.57 -0.02", "C 1.80 2.30 -1.15", "H 1.55 1.53 2.08", "H 2.99 1.92 1.12", "H 1.71 3.13 1.32", "H 1.71 3.38 -0.98", "H 2.87 2.08 -1.27", "H 1.30 2.05 -2.08", "H -0.92 -2.13 -1.20", "H -2.66 0.61 0.34", "H -2.34 -1.05 -1.24", "Ta -0.19 -0.12 -3.86", "Ta -2.30 1.41 -2.15", "H -0.11 6.25 -0.19", "O 0.23 -1.82 -3.10", "O -1.76 1.02 -3.93", "O -3.03 -0.52 -1.88", "O -3.18 8.41 -2.78", "O 1.31 0.82 -4.35", "O 2.87 -3.62 -3.13", "O 0.52 4.31 -3.31", "O -1.52 3.14 -1.84", "O -0.32 5.34 -0.44", "O -0.53 6.82 -2.88", "O -5.50 8.95 -1.25", "H -5.84 8.04 -1.26", "O 3.88 2.02 -4.27", "Ta 1.25 -3.27 -3.98", "Ta -0.88 4.88 -2.19", "O -4.04 1.92 -2.58", "O -5.54 -0.20 -3.02", "H -6.94 5.66 -1.78", "Ta -2.37 7.10 -3.73"]}, "run_times": ["the ground state of a slab in VASP, in PBEsol and then r²SCAN and then HSE06, with its answer to a field (131 atoms): 1,793 s on 16 vCPUs (AMD EPYC).", "a core hole of a slab in VASP, in PBEsol and then r²SCAN and then HSE06, 6 runs (131 atoms): 954 to 1,527 s each on 16 vCPUs (AMD EPYC, Intel Xeon)."]}